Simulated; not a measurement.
{"formula": "CeSnOS2", "space_group": "P4/nmm", "property": "band gap", "method": {"name": "HSE06, without phonons or spin–orbit coupling", "program": "dft", "known_error": "In our tests HSE06 left no gap in two magnets that are measured to have one of about 1 eV or more."}, "notes": ["The calculation keeps the crystal's symmetry, so it could miss a gap that needs orbitals or charges to order, or atoms to pair.", "The remaining notes are on the crystal's structure and ground state.", "r²SCAN leaves the 4f electron of trivalent Ce at the Fermi level, which can make an insulator a metal. A partly filled 4f shell has several states in r²SCAN, and a calculation can end in one that is up to 0.1 eV per atom above the lowest.", "r²SCAN can give a metal moments that are too large, or that the real one lacks, and can choose the wrong order."], "caution": "The crystal's structure or ground state is in some doubt; see the notes after the results.", "values": {"band_gap_eV": 0.0, "sizes_of_the_largest_moments_within_atomic_spheres_μB": {"Ce": 0.68}}, "structure": {"origin_choice": 2, "cell": {"a": 3.895, "c": 13.598}, "sites": [["Ce", "2c", 0.25, 0.25, 0.0945], ["Sn", "2c", 0.25, 0.25, 0.623], ["O", "2a", 0.75, 0.25, 0], ["S", "2c", 0.25, 0.25, 0.3894], ["S", "2c", 0.25, 0.25, 0.8101]], "relaxed_in": "r²SCAN", "starting_structure": "a calculated one, made by putting other elements into a structure from the Materials Project or the Crystallography Open Database and relaxing it with the learned potential PET-OMat"}, "ground_state": {"method": "r²SCAN", "program": "dft", "energy_above_hull_meV_per_atom": 10, "band_gap_eV": 0.0, "band_gap_with_spin_orbit_eV": 0.0, "magnetic_order": "ferromagnetic", "kind_of_order_is_decided_in_this_method": false}, "notes_on_the_results": {"notes": ["Neither spin has a gap at the Fermi level in HSE06.", "The remaining notes are on the crystal's structure and ground state.", "The magnetic order is undecided, since the lowest states are too close to rank with confidence."]}, "run_times": {"this_property": ["HSE06 single point with band energies, 2 runs (10 atoms, 96 k-points, bands at 6 k-points, spin-polarised): 8.6 to 11 min each on 16 vCPUs (Intel Xeon).", "PBEsol+U single point, 2 runs (10 atoms, 12 k-points, spin-polarised): 18 to 22 s each on 4 vCPUs (Intel Xeon).", "PBEsol+U search for the lowest filling of the orbitals (10 atoms, 12 k-points, spin-polarised, light settings): 68 s on 4 vCPUs (Intel Xeon).", "Together these used 5.5 vCPU-hours."]}}